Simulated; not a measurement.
{"formula": "Y2NiIr3Ge4", "space_group": "P-4m2", "property": "orbital make-up of the electronic states", "method": {"name": "r²SCAN, with Löwdin's projections of the states", "program": "our DFT code", "known_error": "In our tests on 61 crystals, our DFT code and VASP agreed within 0.05 eV on a centre and 1 point on a share nine times in ten, but another choice of orbitals often changes a share by 10 to 60% of itself, and typically moves a centre by 0.1 eV, or by 0.3 for an early metal's d and 0.7 for a metal's p."}, "notes": ["Our DFT code projects the states on free atoms' orbitals, made orthogonal by Löwdin's method, and our own script averages over energy, so counts and shares are approximate.", "A shell's centre is the mean energy of the middle 80% of its filled states, over all its element's atoms, and its marks are the means around their 10% and 90% points. Its count includes its share of the bonds, so a formally empty shell has one too.", "Energies are from the Fermi level, and states are counted down to −12 eV, or −17 for Y 4d, Ge 4s and Ge 4p. A shell may have gaps between its marks, so its centre is a mean and needn't be a level. Weight in a distant band can pull a mark far out, and the centre too.", "Densities of states are of both spins, and are converged to about 5%, except beside narrow peaks and in dips. Those at the Fermi level are averaged over about 0.1 eV, so beside a steep edge they take in its tail.", "The rest of the states lies in shells that aren't named, such as most elements' outer s, or in no orbital, as between the atoms. Most metals' empty p shells aren't projected on, so their neighbours' counts and shares take in part of that weight.", "The d shell of Y is wide enough to take in part of the neighbours' states, so its weight in the filled states and at the Fermi level can be too high.", "These states are calculated without spin–orbit coupling, which would split Ir 5d.", "The remaining notes are on the crystal's structure and ground state.", "r²SCAN can give a metal moments that are too large, or that the real one lacks, and can choose the wrong order."], "caution": "The crystal's structure or ground state is in some doubt; see the notes after the results.", "structure": {"cell": {"a": 4.147, "c": 10.143}, "sites": [["Y", "2g", 0, 0.5, 0.2512], ["Ni", "1a", 0, 0, 0], ["Ir", "1b", 0.5, 0.5, 0], ["Ir", "2g", 0, 0.5, 0.6322], ["Ge", "1c", 0.5, 0.5, 0.5], ["Ge", "1d", 0, 0, 0.5], ["Ge", "2g", 0, 0.5, 0.8704]], "relaxed_in": "r²SCAN", "starting_structure": "a calculated one from the Alexandria database"}, "values": {"filled_shells": {"Y 4d": {"electrons_per_atom": 2.0, "centre_eV": -2.76, "lower_mark_eV": -8.1, "upper_mark_eV": -0.3}, "Ni 3d": {"electrons_per_atom": 8.9, "centre_eV": -2.13, "lower_mark_eV": -3.6, "upper_mark_eV": -1.2}, "Ir 5d": {"electrons_per_atom": 8.1, "centre_eV": -3.17, "lower_mark_eV": -5.5, "upper_mark_eV": -1.2}, "Ge 4s": {"electrons_per_atom": 1.4, "centre_eV": -9.61, "lower_mark_eV": -11.4, "upper_mark_eV": -4.5}, "Ge 4p": {"electrons_per_atom": 2.9, "centre_eV": -4.06, "lower_mark_eV": -6.8, "upper_mark_eV": -0.8}}, "states_at_the_fermi_level_per_eV_per_atom": 0.45, "mean_states_per_eV_per_atom_in_ranges_from_the_fermi_level": {"−1.5 to 0 eV": 0.57, "−0.3 to 0 eV": 0.59, "0 to 0.3 eV": 0.4, "0 to 1.5 eV": 0.42}, "shares_at_the_fermi_level_percent": {"Ir 5d": 29, "Ge 4p": 27, "Y 4d": 26, "Ni 3d": 9, "Ge 4s": 2, "the rest": 7}, "states_at_the_fermi_level_per_eV_per_atom_of_its_element": {"Y 4d": 0.6, "Ni 3d": 0.43, "Ir 5d": 0.44, "Ge 4s": 0.025, "Ge 4p": 0.3}}, "ground_state": {"method": "r²SCAN", "program": "our DFT code", "energy_above_hull_meV_per_atom": 61, "magnetic_order": "ferromagnetic", "kind_of_order_is_decided_in_this_method": false}, "notes_on_the_results": {"notes": ["Within 1.5 eV of the Fermi level the density of states, per eV and atom and averaged over about 0.1 eV, is highest (0.74) at the lower end of that range. Within 1.5 eV of the Fermi level it is lowest (0.30) at the upper end of that range.", "The remaining notes are on the crystal's structure and ground state.", "The magnetic order is undecided, since the lowest states are too close to rank with confidence."]}, "run_times": {"this_property": ["Our DFT code, r²SCAN single point with density of states (10 atoms, 324 k-points, 1,792-point k-mesh for the density of states, spin-polarised): 68 s on 16 vCPUs (AMD EPYC)."]}}